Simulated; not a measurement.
{"material": "amorphous Si₃N₄", "defect": "Ag in place of Si", "method": "These results are calculated by density functional theory, in the hybrid HSE06 unless a key names another functional. The film is modelled by 6 periodic cells, with no surface, which were chosen from 32 for a low energy, a wide gap and few dangling bonds. First learned NEP potentials quenched them from the melt at about 20 K/ps and a chosen density, with springs against gas molecules, and the learned PET-MAD-S 1.6 annealed those. r²SCAN then aged each by keeping whichever of over 100 local disturbances lowered it, and r²SCAN+rVV10 relaxed it to zero stress. Plain r²SCAN then relaxed its atoms once more. Each site is a random Si atom of a cell. The film only relaxes about the defect, and isn't melted or annealed with it, so an impurity that was there during growth may be bonded otherwise. Our plane-wave PAW DFT code relaxed each charge at fixed volume and spin, first in r²SCAN (500 eV) from distorted starts and from the neighbouring charges' structures, and then in HSE06 (450 eV) from the best of those, at Γ. Spin–orbit coupling and zero-point motion are left out. Charged cells have Kumagai and Oba's correction, and vertical levels that of Gake et al., both in our own code, with the film's dielectric constants from perturbation theory in r²SCAN, at Γ in one to three of its cells.", "known_error": "In our tests, mostly on vacancies, H and main-group guests in oxides and nitrides, a site's thermodynamic level in HSE06 moved by 0.05 eV in VASP at the same structures (root mean square), by 0.2 in a cell four times as large, and by 0.2 with 60% more starts, which moved a mean of six sites by 0.1. Most hardly moved, and a few by 1 eV or more. Those starts moved HSE06's vertical levels by 0.4 eV, and formation energies in both HSE06 and r²SCAN by 0.2, apart from two sites in Si₃N₄. Where we compared them, HSE06's gaps of such cells lay from about 1.5 eV under measured ones (SiO₂ and AlN) to about 1 over (Nb₂O₅), so whether a level near an edge is in a real film's gap isn't settled.", "check_against_measurements": "We found no measured level of an identified defect in an amorphous nitride. In HSE06, eleven vertical levels in amorphous oxides were 0.9 eV from measured absorption, photoemission and detrapping energies (root mean square), which misses our bar of 0.6, though an absorption also has the attraction that these leave out. The error in a change was 1.2 eV, against 2.1 for predicting none. HSE06's thermodynamic levels in two silicate glasses failed against redox potentials in melts: under 80% of pairs were in order, and changes were worse than predicting none. A melt compensates each charge and these cells don't, and the errors follow the defect's charge, by about 1 eV for each unit.", "definitions": "A level is the Fermi level at which two relaxed charges are equal in energy, whatever barrier lies between them. A vertical level keeps the atoms of its first charge, and has no attraction between electron and hole. Each method's edges are its own highest filled and lowest empty levels of the same cell with nothing added. They can be tail states, and they and the film's own traps can lie on the miscoordinated atoms that a fast quench leaves. U is the level at which a charge gains an electron less that at which it loses one. It is given only at sites where every carrier is on or beside the defect, and the spin on the Ag changes in both steps with no bond between anions made or broken, so its mean needn't be the difference of the mean levels. A carrier counts as spread if under about half of it lies in a sphere of 15 atoms' volume. So small a cell can't hold a shallow, hydrogen-like state. A state with no unpaired electron is spin-restricted. Each method has its own state of each charge, which is the lowest that it found, except that one with a spread carrier has to be 0.7 eV lower to count, and one with a carrier trapped elsewhere 0.5 eV. Charges that weren't tried can be lower, as the film itself can trap further carriers. A bond is any contact within 0.45 Å of the covalent radii's sum that no third atom bridges at over 80°. Formation energies have the Fermi level at the method's own valence edge, and exchange atoms with fcc Ag and Si. They leave out what the glass itself gained, where undoing the defect shows a gain. If the Ag held all the change, its formal valence would be the charge plus 4. An atom's spin or share is that in its Voronoi cell.", "charges_tried": ["0", "−1", "−2", "−3"], "site": "4 of 6", "place_angstrom": [6.99, 3.97, 7.55], "bonds_of_the_Si_that_was_there_in_r2scan": "N at 1.62, N at 1.75, N at 1.76, N at 1.80 Å", "the_host_cells_atoms_by_number_of_bonds_in_r2scan": {"N": {"2": 3, "3": 56, "4": 5}, "Si": {"4": 46, "5": 2}}, "structure_before_relaxing_made_from_the_r2scan_host": {"lattice_angstrom": [[10.895, -0.11, -0.23], [-0.111, 10.593, 0.037], [-0.231, 0.037, 10.568]], "positions_angstrom": {"N1": [8.18, 4.23, 0.93], "N2": [6.52, 0.1, 9.46], "N3": [7.82, 9.2, 4.79], "N4": [3.16, 2.53, 0.58], "N5": [0.16, 4.86, 8.09], "N6": [5.73, 0.32, 6.84], "N7": [5.23, 3.56, 2.25], "N8": [5.9, 0.13, 4.06], "N9": [1.57, 10.33, 7.78], "N10": [7.11, 6.58, 0.59], "N11": [5.29, 4.15, 7.15], "N12": [2.09, 9.65, 10.44], "N13": [7.27, 9.54, 2.02], "N14": [4.32, 7.58, 6.56], "N15": [3.23, 3.65, 5.17], "N16": [2.48, 4.24, 2.72], "N17": [7.47, 2.34, 8.16], "N18": [1.25, 0.19, 2.22], "N19": [9.86, 2.35, 6.88], "N20": [9.54, 6.27, 9.98], "N21": [8.59, 1.46, 0.4], "N22": [4.88, 6.47, 9.06], "N23": [1.02, 7.09, 6.51], "N24": [9.58, 3.28, 4.01], "N25": [4.81, 5.26, 4.49], "N26": [6.9, 1.74, 2.34], "N27": [1.92, 1.7, 6.45], "N28": [6.91, 8.38, 7.76], "N29": [8.71, 10.39, 7.96], "N30": [4.51, 9.2, 8.72], "N31": [4.66, 8.19, 0.63], "N32": [4.71, 6.1, 1.79], "N33": [8.92, 7.16, 2.11], "N34": [7.29, 5.13, 8.63], "N35": [2.18, 9.92, 4.8], "N36": [9.76, 3.53, 9.56], "N37": [10.87, 2.75, 1.55], "N38": [7.17, 5.26, 3.31], "N39": [8.37, 8.78, 10.25], "N40": [5.85, 2.62, 10.38], "N41": [7.79, 4.11, 5.99], "N42": [1.22, 1.8, 4.05], "N43": [1.27, 2.48, 8.97], "N44": [5.33, 8.03, 3.6], "N45": [9.33, 7.93, 6.5], "N46": [3.6, 4.05, 9.38], "N47": [-0.28, 8.82, 8.97], "N48": [2.66, 8.55, 2.48], "N49": [1.31, 4.8, 0.21], "N50": [10.42, 10.21, 5.78], "N51": [2.99, 6.85, 4.39], "N52": [9.47, 0.51, 3.03], "N53": [5.72, 2.46, 4.88], "N54": [2.82, 5.52, 7.28], "N55": [0.02, 5.5, 2.73], "N56": [2.38, 7.81, 8.79], "N57": [3.78, 1.49, 3.0], "N58": [8.13, 1.24, 5.53], "N59": [3.88, 1.31, 8.79], "N60": [9.49, 5.95, 4.81], "N61": [0.95, 4.51, 5.32], "N62": [0.29, 7.95, 4.06], "N63": [0.25, 8.2, 1.18], "N64": [6.75, 6.78, 5.57], "Si65": [7.53, 9.54, 8.91], "Si66": [2.08, 3.61, 10.06], "Si67": [6.29, 0.96, 5.51], "Si68": [5.5, 5.11, 2.94], "Si69": [5.27, 7.87, 7.98], "Si70": [10.62, 7.15, 2.35], "Si71": [8.03, 5.71, 1.96], "Si72": [4.94, 7.01, 5.02], "Si73": [5.34, 6.65, 0.23], "Si74": [1.35, 0.1, 6.06], "Si75": [7.65, 8.09, 6.18], "Si76": [7.79, 5.53, 4.99], "Si77": [4.2, 5.05, 8.19], "Si78": [5.13, 0.16, 8.33], "Si79": [10.46, 7.28, 5.35], "Si80": [6.63, 3.06, 1.33], "Si81": [-0.21, 3.17, 8.38], "Si82": [4.85, 3.74, 5.55], "Si83": [8.1, 0.59, 1.91], "Si84": [1.75, 2.88, 5.28], "Si85": [2.38, 0.58, 3.5], "Si86": [2.02, 8.28, 4.08], "Si87": [7.11, 1.65, 9.69], "Si88": [3.44, 8.7, 9.91], "Si89": [10.62, 5.05, 9.49], "Si90": [8.9, 2.9, 5.45], "Si91": [9.89, 9.35, 7.28], "Si92": [9.53, 2.9, 0.5], "Si93": [7.93, 5.56, 10.0], "Si94": [7.91, 8.21, 1.15], "Si95": [9.12, -0.08, 4.68], "Si96": [0.98, 4.37, 1.87], "Si97": [1.35, 9.15, 8.96], "Si98": [4.19, 7.75, 2.26], "Si99": [2.68, 7.22, 7.19], "Si100": [3.54, 2.98, 2.14], "Si101": [11.0, 1.32, 2.58], "Si102": [2.93, 5.1, 4.26], "Si103": [5.48, 1.63, 3.37], "Si104": [6.51, 9.3, 3.63], "Si105": [1.56, 9.36, 1.39], "Si106": [1.18, 5.39, 6.84], "Si107": [2.27, 1.35, 8.1], "Si108": [10.42, 4.69, 4.07], "Si109": [8.53, 1.32, 7.27], "Si110": [9.9, 7.98, 10.1], "Si111": [4.21, 2.55, 9.93], "Ag112": [6.99, 3.97, 7.55]}}, "gap_in_hse06_ev": 4.14, "gap_in_r2scan_ev": 3.26, "levels": [{"charges": "0/−1", "above_valence_edge_in_hse06_ev": 1.08, "below_conduction_edge_in_hse06_ev": 3.06, "above_valence_edge_in_r2scan_ev": 0.37}, {"charges": "−1/−2", "above_valence_edge_in_hse06_ev": 1.02, "below_conduction_edge_in_hse06_ev": 3.12, "above_valence_edge_in_r2scan_ev": 0.82, "notes_on_hse06": ["Here the spin changes on the atoms beside the Ag, and hardly on the Ag itself."]}, {"charges": "−2/−3", "above_valence_edge_in_hse06_ev": 2.25, "below_conduction_edge_in_hse06_ev": 1.89, "above_valence_edge_in_r2scan_ev": 1.56}, {"charges": "0/−2", "above_valence_edge_in_hse06_ev": 1.05, "below_conduction_edge_in_hse06_ev": 3.09, "above_valence_edge_in_r2scan_ev": 0.6}], "vertical_levels": [{"from_charge": "0", "to_charge": "−1", "above_valence_edge_in_hse06_ev": 2.22, "below_conduction_edge_in_hse06_ev": 1.92}, {"from_charge": "−1", "to_charge": "−2", "above_valence_edge_in_hse06_ev": 2.56, "below_conduction_edge_in_hse06_ev": 1.58}, {"from_charge": "−2", "to_charge": "−3", "above_valence_edge_in_hse06_ev": 2.86, "below_conduction_edge_in_hse06_ev": 1.28}, {"from_charge": "−3", "to_charge": "−2", "above_valence_edge_in_hse06_ev": 1.62, "below_conduction_edge_in_hse06_ev": 2.52}], "states_in_hse06": [{"charge": "0", "unpaired_electrons": 1, "carriers": "on or beside the defect", "lowest_of_the_charges_tried_at_fermi_levels": "below 1.05 eV", "formation_energy_in_r2scan_ev": 9.23, "bonds_of_the_added_Ag": "N at 1.95, N at 1.99, N at 1.99, N at 2.09 Å", "atoms_with_most_spin": [{"atom": "N34", "spin": 0.75, "from_the_added_atom_angstrom": 2.0, "bonds": "Si at 1.68, Ag at 1.95 Å"}, {"atom": "N22", "spin": 0.12, "from_the_added_atom_angstrom": 3.6, "bonds": "Si at 1.77, Si at 1.80, Si at 1.80 Å"}], "other_minima": [{"uncorrected_energy_over_this_in_hse06_ev": -0.31, "unpaired_electrons": 1, "carriers": "some trapped elsewhere in the film"}, {"uncorrected_energy_over_this_in_hse06_ev": -0.3, "unpaired_electrons": 3, "carriers": "some trapped elsewhere in the film"}, {"uncorrected_energy_over_this_in_hse06_ev": -0.23, "unpaired_electrons": 1, "carriers": "some trapped elsewhere in the film"}, {"uncorrected_energy_over_this_in_hse06_ev": -0.22, "unpaired_electrons": 3, "carriers": "some trapped elsewhere in the film"}, {"uncorrected_energy_over_this_in_hse06_ev": 0.1, "unpaired_electrons": 3, "carriers": "some trapped elsewhere in the film"}, {"uncorrected_energy_over_this_in_hse06_ev": 0.39, "unpaired_electrons": 1}], "unpaired_electrons_tried_in_either_method": [1, 3], "starts": {"HSE06": 9, "r²SCAN": 27}, "largest_force_ev_per_angstrom": 0.011, "relaxed_positions_of_atoms_that_moved_over_0.15_angstrom": {"N6": [5.87, 0.38, 6.94], "N11": [5.2, 4.52, 7.01], "N17": [7.73, 2.19, 8.39], "N34": [6.56, 4.76, 9.39], "N40": [5.85, 2.46, 10.47], "N41": [7.8, 4.06, 5.81], "Si87": [7.16, 1.53, 9.81], "Si93": [7.84, 5.51, 10.16]}}, {"charge": "−1", "unpaired_electrons": 2, "carriers": "on or beside the defect", "formation_energy_in_r2scan_ev": 9.61, "correction_included_in_hse06_ev": 0.0, "bonds_of_the_added_Ag": "N at 1.98, N at 2.05, N at 2.22, N at 2.39 Å", "atoms_with_most_spin": [{"atom": "N34", "spin": 0.89, "from_the_added_atom_angstrom": 2.0, "bonds": "Si at 1.65, Ag at 1.98 Å"}, {"atom": "Ag112", "spin": 0.49}, {"atom": "N11", "spin": 0.16, "from_the_added_atom_angstrom": 2.2, "bonds": "Si at 1.66, Si at 1.66, Ag at 2.22 Å"}], "other_minima": [{"uncorrected_energy_over_this_in_hse06_ev": -0.43, "unpaired_electrons": 2, "carriers": "some trapped elsewhere in the film"}, {"uncorrected_energy_over_this_in_hse06_ev": 0.12, "unpaired_electrons": 0}], "unpaired_electrons_tried_in_either_method": [0, 2], "starts": {"HSE06": 3, "r²SCAN": 27}, "largest_force_ev_per_angstrom": 0.029, "relaxed_positions_of_atoms_that_moved_over_0.15_angstrom": {"N1": [8.12, 3.99, 1.13], "N2": [6.48, -0.04, 9.59], "N6": [5.87, 0.31, 6.96], "N17": [7.56, 2.13, 8.38], "N24": [9.72, 3.17, 4.01], "N26": [6.8, 1.63, 2.41], "N33": [8.95, 7.06, 1.99], "N34": [7.63, 6.07, 8.12], "N38": [7.16, 5.38, 3.19], "N39": [8.29, 8.48, 10.09], "N41": [7.78, 4.11, 5.7], "N52": [9.42, 0.59, 3.17], "N61": [0.86, 4.45, 5.43], "Si71": [8.03, 5.6, 1.78], "Si85": [2.22, 0.63, 3.41], "Si87": [7.1, 1.51, 9.83], "Si93": [7.96, 6.68, 9.62], "Si101": [10.56, 1.95, 3.07], "Si103": [5.39, 1.55, 3.46], "Si110": [10.07, 8.01, 10.11], "Ag112": [7.24, 4.13, 8.03]}}, {"charge": "−2", "unpaired_electrons": 1, "carriers": "on or beside the defect", "lowest_of_the_charges_tried_at_fermi_levels": "above 1.05 eV and below 2.25 eV", "formation_energy_in_r2scan_ev": 10.43, "correction_included_in_hse06_ev": 0.31, "bonds_of_the_added_Ag": "N at 2.12, N at 2.14, N at 2.15, N at 2.38 Å", "atoms_with_most_spin": [{"atom": "Ag112", "spin": 0.37}, {"atom": "N11", "spin": 0.32, "from_the_added_atom_angstrom": 2.1, "bonds": "Si at 1.68, Si at 1.71, Ag at 2.12 Å"}], "other_minima": [{"uncorrected_energy_over_this_in_hse06_ev": 0.83, "unpaired_electrons": 1}], "unpaired_electrons_tried_in_either_method": [1], "starts": {"HSE06": 2, "r²SCAN": 22}, "largest_force_ev_per_angstrom": 0.016, "relaxed_positions_of_atoms_that_moved_over_0.15_angstrom": {"N1": [8.08, 4.0, 1.09], "N3": [7.95, 9.28, 4.63], "N6": [5.48, 0.47, 6.92], "N9": [1.2, 10.29, 7.7], "N11": [5.17, 4.31, 7.24], "N12": [2.26, 9.02, 10.28], "N14": [4.66, 7.4, 6.47], "N17": [7.54, 2.27, 8.29], "N18": [1.57, 0.01, 1.93], "N20": [9.47, 6.29, 9.83], "N22": [4.28, 6.28, 9.48], "N24": [9.73, 3.21, 4.03], "N28": [7.09, 8.79, 7.39], "N29": [8.98, 10.5, 8.07], "N30": [4.9, 8.84, 8.72], "N34": [6.81, 6.45, 8.35], "N39": [8.28, 8.48, 10.07], "N40": [5.73, 2.49, 10.4], "N41": [7.8, 4.18, 5.76], "N43": [1.1, 2.31, 9.05], "N45": [9.55, 8.14, 6.41], "N46": [3.37, 3.7, 9.13], "N48": [2.72, 8.25, 2.47], "N50": [10.41, 10.43, 5.65], "N51": [2.86, 6.9, 4.72], "N52": [9.42, 0.69, 3.07], "N56": [2.62, 7.96, 8.13], "N59": [3.71, 0.96, 8.95], "N64": [7.06, 6.89, 5.45], "Si65": [7.64, 9.64, 8.75], "Si66": [1.96, 3.48, 10.05], "Si69": [5.76, 7.74, 7.76], "Si71": [8.03, 5.6, 1.77], "Si72": [5.38, 7.01, 5.01], "Si73": [5.28, 6.54, 0.38], "Si74": [1.32, 0.19, 5.87], "Si75": [7.92, 8.26, 6.01], "Si76": [7.92, 5.55, 4.86], "Si77": [3.99, 5.0, 8.27], "Si78": [5.11, -0.07, 8.4], "Si82": [4.94, 3.81, 5.66], "Si85": [2.28, 0.58, 3.29], "Si88": [3.65, 8.1, 9.61], "Si91": [10.22, 9.56, 7.28], "Si93": [7.81, 6.72, 9.6], "Si97": [1.48, 8.93, 8.79], "Si99": [2.88, 7.13, 6.64], "Si101": [10.55, 2.01, 3.07], "Si105": [1.78, 9.15, 1.27], "Si107": [2.14, 1.24, 8.13], "Si110": [10.04, 7.93, 10.08], "Si111": [4.09, 2.35, 9.92], "Ag112": [7.14, 4.35, 8.04]}}, {"charge": "−3", "unpaired_electrons": 0, "carriers": "on or beside the defect", "lowest_of_the_charges_tried_at_fermi_levels": "above 2.25 eV", "formation_energy_in_r2scan_ev": 12.0, "correction_included_in_hse06_ev": 1.12, "bonds_of_the_added_Ag": "N at 2.17, N at 2.21, N at 2.26, N at 2.42 Å", "unpaired_electrons_tried_in_either_method": [0, 2], "starts": {"HSE06": 2, "r²SCAN": 15}, "largest_force_ev_per_angstrom": 0.024, "relaxed_positions_of_atoms_that_moved_over_0.15_angstrom": {"N1": [8.09, 3.99, 1.11], "N3": [7.95, 9.28, 4.62], "N6": [5.47, 0.53, 6.94], "N9": [1.2, 10.3, 7.7], "N11": [5.14, 4.28, 7.22], "N12": [2.26, 9.02, 10.28], "N14": [4.64, 7.42, 6.46], "N17": [7.62, 2.29, 8.33], "N18": [1.57, 0.0, 1.93], "N22": [4.27, 6.3, 9.45], "N24": [9.72, 3.2, 4.03], "N26": [6.79, 1.64, 2.36], "N28": [7.07, 8.85, 7.36], "N29": [8.98, 10.49, 8.08], "N30": [4.87, 8.88, 8.7], "N31": [4.8, 8.15, 0.63], "N34": [6.79, 6.56, 8.36], "N39": [8.28, 8.49, 10.07], "N40": [5.74, 2.49, 10.4], "N41": [7.83, 4.18, 5.77], "N43": [1.12, 2.32, 9.04], "N45": [9.53, 8.14, 6.41], "N46": [3.38, 3.73, 9.16], "N48": [2.72, 8.25, 2.46], "N50": [10.41, 10.42, 5.66], "N51": [2.83, 6.9, 4.71], "N52": [9.41, 0.68, 3.08], "N56": [2.6, 7.96, 8.12], "N59": [3.7, 0.98, 8.96], "N61": [0.89, 4.39, 5.45], "N64": [7.05, 6.9, 5.44], "Si65": [7.64, 9.63, 8.75], "Si66": [1.97, 3.5, 10.06], "Si67": [6.23, 1.02, 5.64], "Si69": [5.74, 7.78, 7.74], "Si71": [8.03, 5.6, 1.78], "Si72": [5.37, 7.01, 5.0], "Si73": [5.28, 6.54, 0.35], "Si74": [1.32, 0.19, 5.87], "Si75": [7.91, 8.26, 6.01], "Si76": [7.91, 5.55, 4.87], "Si77": [4.0, 4.98, 8.22], "Si78": [5.11, -0.04, 8.4], "Si82": [4.9, 3.8, 5.69], "Si85": [2.28, 0.59, 3.29], "Si88": [3.65, 8.1, 9.59], "Si91": [10.21, 9.55, 7.28], "Si93": [7.81, 6.66, 9.58], "Si97": [1.48, 8.94, 8.79], "Si99": [2.86, 7.12, 6.64], "Si101": [10.55, 2.01, 3.08], "Si105": [1.78, 9.14, 1.27], "Si107": [2.15, 1.25, 8.13], "Si111": [4.1, 2.37, 9.92], "Ag112": [7.22, 4.45, 8.1]}}]}